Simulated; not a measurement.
{"formula": "MoSe2", "space_group": "P-6m2", "property": "orbital make-up of the electronic states", "method": {"name": "r²SCAN+rVV10, with Löwdin's projections of the states", "program": "our DFT code", "known_error": "In our tests on 61 crystals, our DFT code and VASP agreed within 0.05 eV on a centre and 1 point on a share nine times in ten, but another choice of orbitals often changes a share by 10 to 60% of itself, and typically moves a centre by 0.1 eV, or by 0.3 for an early metal's d and 0.7 for a metal's p."}, "notes": ["Our DFT code projects the states on free atoms' orbitals, made orthogonal by Löwdin's method, and our own script averages over energy, so counts and shares are approximate.", "A shell's centre is the mean energy of the middle 80% of its filled states, over all its element's atoms, and its marks are the means around their 10% and 90% points. Its count includes its share of the bonds, so a formally empty shell has one too.", "Energies are from the valence-band top, and states are counted down to −17 eV. A shell may have gaps between its marks, so its centre is a mean and needn't be a level. Weight in a distant band can pull a mark far out, and the centre too.", "The shares of the highest filled and the lowest empty state are means over any states that are degenerate with them. Those within 0.3 eV can differ, since a flatter band nearby can outweigh that state.", "The rest of the states lies in shells that aren't named, such as most elements' outer s, or in no orbital, as between the atoms. Most metals' empty p shells aren't projected on, so their neighbours' counts and shares take in part of that weight.", "These states are calculated without spin–orbit coupling, which would split Se 4p.", "The remaining notes are on the crystal's structure and ground state.", "The gap in r²SCAN+rVV10 is typically 20 to 30% too narrow, by our tests."], "caution": "The crystal's structure or ground state is in some doubt; see the notes after the results.", "values": {"filled_shells": {"Mo 4d": {"electrons_per_atom": 5.2, "centre_eV": -2.75, "lower_mark_eV": null, "upper_mark_eV": -0.6}, "Se 4p": {"electrons_per_atom": 4.2, "centre_eV": -3.25, "lower_mark_eV": -5.4, "upper_mark_eV": -1.2}}, "shares_within_0.3_eV_of_the_valence_band_top_percent": {"Mo 4d": 73, "Se 4p": 24, "the rest": 3}, "shares_within_0.3_eV_of_the_conduction_band_bottom_percent": {"Mo 4d": 64, "Se 4p": 29, "the rest": 7}, "shares_of_the_highest_filled_state_percent": {"Mo 4d": 66, "Se 4p": 29, "the rest": 4}, "shares_of_the_lowest_empty_state_percent": {"Mo 4d": 55, "Se 4p": 38, "the rest": 7}}, "structure": {"cell": {"a": 3.302, "c": 7.165}, "sites": [["Mo", "1a", 0, 0, 0], ["Se", "2h", "1/3", "2/3", 0.2314]], "relaxed_in": "r²SCAN+rVV10", "starting_structure": "a calculated one from the Alexandria database"}, "ground_state": {"method": "r²SCAN+rVV10", "program": "our DFT code", "energy_above_hull_meV_per_atom": 26, "magnetic_order": "none"}, "notes_on_the_results": {"notes": ["Part of Mo 4d lies far down, among the s bands, which pull its lower mark down to −7.3 eV, so that isn't given as a value.", "The remaining notes are on the crystal's structure and ground state.", "The crystal lies 26 meV per atom above another structure of this formula, one from the Materials Project in space group R3m.", "Another structure of this formula, one from the Materials Project in space group P6_3/mmc, lies 20 meV per atom below the crystal."]}, "run_times": {"this_property": ["Our DFT code, r²SCAN+rVV10 single point with density of states (3 atoms, 324 k-points, 2,888-point k-mesh for the density of states): 17 s on 4 vCPUs (AMD EPYC)."]}}